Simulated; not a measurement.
{"formula": "PdAs2", "space_group": "Pa-3", "property": "optical response and colour of a metal", "method": {"name": "r²SCAN", "program": "dft", "known_error": "In our tests on 21 metals, its reflectance near 633 nm missed the measured one by 4 percentage points in the median, but by 19 to 28 in copper, TiN and AuAl₂, and in an earlier test by 38 in VN."}, "notes": ["The spectrum is that of independent particles, without local fields or spin–orbit coupling. The free electrons' damping isn't calculated, but taken as 0.1 eV. The transitions between bands are smeared by 0.1 eV, and their lifetimes, which would smooth peaks and dips, are left out.", "A reflectance is a flat surface's at normal incidence, and the colour is that of its mirror reflection in daylight. They and ε are means over polarisations. The film is free-standing and has that mean ε, and the sunlight is AM1.5G. The sphere is far smaller than the wavelength, and a value for a range is a mean over photon energy. The dip is the lowest clear local minimum from 390 to 750 nm, and its place is only rough.", "The lowest plasmon is taken as the first energy at which ε₁ rises through zero with an ε₂ under 2, or under 5 if that zero is sharp. The strongest peak of energy loss can lie far higher. Over 8 eV ε₁ often grazes zero, so the plasmon can be many eV wide, and another zero could have counted. Its energy hasn't been tested against measurement."], "values": {"unscreened_plasma_energy_of_free_electrons_eV": 2.04, "lowest_plasmon_eV": 20.06, "interband_onset_eV": null, "reflectance_percent": {"450 nm": 57, "550 nm": 60, "633 nm": 58, "650 nm": 58}, "permittivity_at_633_nm": {"ε1": 12, "ε2": 34}, "dip_in_reflectance": {"wavelength_nm": 740, "reflectance_percent": 55}, "interband_ε2": {"0.5 eV": 8.7, "0.75 eV": 33, "1 eV": 27, "1.25 eV": 37, "1.5 eV": 30, "2 eV": 33, "3 eV": 26, "5 eV": 8.7}, "colour_CIELAB": {"L*": 81, "a*": -1, "b*": 1, "C*": 1}, "sunlight_absorbed_by_an_opaque_piece_percent": 42, "daylight_through_a_10_nm_film_percent": 13, "absorption_of_a_small_sphere_in_water_um2_per_um3": {"400 to 700 nm": 8.6, "700 to 1350 nm": 2.9}, "mean_interband_ε2_from_800_to_2500_nm": 29}, "structure": {"cell": {"a": 6.028}, "sites": [["Pd", "4a", 0, 0, 0], ["As", "8c", 0.3841, 0.3841, 0.3841]], "relaxed_in": "r²SCAN", "starting_structure": "a measured one from the Crystallography Open Database"}, "ground_state": {"method": "r²SCAN", "program": "dft", "energy_above_hull_meV_per_atom": 0, "magnetic_order": "none"}, "notes_on_the_results": {"notes": ["The mean ε₁ first rises through zero at 0.29 eV, but with an ε₂ of 17 that is too damped to count as a plasmon. The lowest zero that is sharp, or has little loss, is the plasmon at 20.06 eV.", "Up to 8 eV, the mean ε₂ of the transitions between bands has local peaks of 37 at 1.2 eV and 33 at 2.0 eV. It is already over 1 at 0.3 eV, the lowest energy that is looked at, so no onset is given. A clear window, in which it stays under 1 just above the plasmon, is looked for only where the plasmon lies under 5 eV.", "The absorption of a small sphere of it in water has no strong, clear peak between 0.5 and 5 eV, but rises to 61 μm² per μm³ by 5 eV. The sphere's plasmon needs ε₁ near −3.5 and a small ε₂."]}, "run_times": {"this_property": ["r²SCAN single point with independent-particle optics (12 atoms, 250 k-points, 85 empty bands): 15 min on 4 vCPUs (AMD EPYC)."]}}